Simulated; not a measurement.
{"material": "amorphous SiO₂/largely crystalline HfO₂ with an oxide layer of 50% V and 50% W", "family": "dipole layers between amorphous silica and largely crystalline hafnia", "design": {"dopant": "V", "codopant": "W", "share": 50}, "added_cations_1e14_per_cm2": {"V": 3.63, "W": 3.63}, "method": "Learned potentials made this structure. NEP89 quenched the two films, and PET-MAD relaxed them, and then, with every mass set to 25 u, melted the middle of the stack at 5000 K, held it at 3200 K for 4.5 ps, cooled it to 1400 K in 9 ps and then to 100 K, and relaxed it. r²SCAN at 500 eV (PAW, Γ point, dipole correction) then relaxed it for up to 12 steps, towards 0.12 eV/Å. Atoms tagged 0 stayed where the potentials put them, and those tagged 2 moved as one body. The undoped stacks' and crystalline oxides' values were calculated beforehand in the DFT code, with the same PAW files. A threshold shift is the vacuum step of a blank, which is the same stack with a layer of HfO₂, less this stack's. Each film's order is measured by the strongest Bragg peak of its outermost 12 cations, which is 1 in a perfect crystal. With only that many atoms, even a glass has a sizeable peak by chance. They are mostly atoms that are held during the melt, so either film can be less ordered nearer the layer. A cell counts only if a chain of bonds to oxygen joins the silica to the hafnia. By our own rule, a bond is within 1.25 times the sum of two covalent radii, or 3.1 Å for Ag, Cd, Hg, Tl, Pb, Bi and Po. This test wasn't applied to the blank's cells, or to those of the check against measurements.", "check_against_measurements": "This method missed its check: for six elements, differences between mean shifts were 0.32 V off, where 0.25 was allowed and predicting no change gives 0.44. That supports a large change's direction, and not its size. The other quantities are unchecked. No measured shift was compared for V. No measured shift was compared for W.", "limits": "There is no silicon channel, gate metal or fixed charge, and the layer was put at the interface by hand. The potentials have no explicit long-range electrostatics. PET-MAD's energies favour large dipoles more than r²SCAN's do, so it probably exaggerates differences between layers. The slab's free faces can set its gap. The melt's height is fixed by an assumed volume for each oxide, which the added thickness mostly repeats.", "zero_of_the_shifts": "The blank only adds HfO₂ to HfO₂, which should shift nothing, yet its vacuum step lies 0.26 ± 0.05 V from that of the stack with no layer, for an unknown cause. So the zero of these shifts is unsure by about that much, and those from the blank were mostly more negative than the measured ones. This layer's mean shift is negative from the blank and positive from the stack with no layer, so the calculation doesn't show which way it moves a threshold.", "threshold_shift_of_all_cells_V": {"mean": -0.227, "standard_error": 0.069, "cells": 107, "mean_from_the_stack_with_no_layer": 0.031}, "r2SCAN": {"vacuum_step_hafnia_less_silica_eV": -0.221, "slab_gap_eV": 0.916, "highest_filled_state_shares": {"O": 0.96, "Si": 0.0, "Hf": 0.04, "V": 0.0, "W": 0.0}, "lowest_empty_state_shares": {"O": 0.27, "Si": 0.01, "Hf": 0.01, "V": 0.71, "W": 0.0}, "threshold_shift_V": -1.118, "largest_force_left_eV_per_angstrom": 0.105, "dopants": {"V": {"effective_coordination_number": 3.59, "oxygen_bond_angstrom": 1.706, "share_of_its_oxygens_on_Si": 0.15, "share_of_its_oxygens_on_Hf": 0.54}, "W": {"effective_coordination_number": 4.43, "oxygen_bond_angstrom": 1.83, "share_of_its_oxygens_on_Si": 0.0, "share_of_its_oxygens_on_Hf": 0.95}}, "strongest_Bragg_peak_of_the_outermost": {"Hf": 1.0, "Si": 0.49}, "fewest_bonds_to_cut_to_part_the_films": 4, "Si_O_Si_bridges": 46, "oxygens_on_one_Si": 4, "O_O_bonds": 0}, "structure_from_the_learned_potentials": {"cell_angstrom": [10.5, 10.5, 31.0], "elements": "O Si O O O O Si O O O Si O O O Si O O Si O Si O Si O O O Si O Si Si O Si Si O O O O Si O O O O O Si O O O O O Si Si Si Si O O O O O O O O Si O O Si Si Si O O Si O Si O Hf O O O Hf Hf Hf O O O Hf Hf O O O Hf Hf O O Hf O O O O Hf O O Hf Hf Hf O O O O O O Hf O Hf O O O O O Hf O Hf Hf O Hf O Hf O O O O O O Hf O Hf O O O O O Hf Hf O O O O V V O O O O O O O O O O O V W O W O W O O O V O O O W O O O", "tags": "101011110110010110111010100010111101110000100001001010100100000101101100222222211122122112121111122112221122211121212121212121212211221212111211111111111111111111111111111111", "positions_angstrom": [[3.678, 2.209, 13.888], [9.276, 6.598, 9.037], [1.507, 10.199, 10.692], [2.996, 5.014, 5.32], [7.215, 2.908, 11.056], [8.468, 8.589, 11.46], [10.315, 5.463, 12.532], [10.178, 10.252, 12.705], [1.563, 6.036, 7.051], [8.475, 6.228, 10.372], [0.892, 0.53, 11.952], [9.256, 2.443, 7.605], [2.486, 1.594, 9.045], [7.506, 10.148, 13.259], [8.118, 1.306, 7.494], [8.677, 0.695, 11.02], [3.835, 6.239, 11.94], [5.619, 5.34, 8.591], [3.605, 1.091, 11.33], [2.853, 0.384, 10.065], [6.314, 1.951, 13.319], [3.418, 9.474, 7.574], [2.715, 4.664, 13.724], [8.483, 7.932, 8.519], [1.498, 1.84, 15.952], [4.455, 5.193, 6.023], [5.246, 6.572, 5.661], [1.819, 4.564, 6.388], [6.144, 0.412, 12.808], [4.248, 5.209, 7.681], [3.489, 0.929, 12.963], [0.846, 3.492, 10.564], [3.948, 2.39, 16.771], [10.174, 4.373, 11.337], [0.328, 7.123, 8.984], [6.482, 6.875, 11.988], [8.696, 10.019, 12.137], [2.248, 4.201, 11.062], [0.644, 3.569, 8.892], [4.739, 2.2, 7.737], [10.146, 8.079, 6.61], [4.772, 8.794, 6.998], [8.06, 7.06, 11.688], [6.522, 4.073, 8.072], [7.016, 1.912, 6.46], [3.622, 9.763, 9.177], [6.17, 6.789, 8.119], [6.162, 0.473, 11.172], [5.922, 2.996, 6.981], [5.887, 7.631, 6.746], [7.321, 1.38, 10.478], [8.675, 8.676, 7.093], [4.716, 10.377, 13.326], [8.685, 10.321, 7.142], [0.696, 2.036, 11.323], [0.257, 4.085, 6.284], [2.465, 3.141, 6.909], [7.961, 3.901, 13.496], [2.119, 8.528, 7.427], [7.323, 1.287, 8.908], [10.026, 3.853, 7.738], [3.101, 0.407, 6.841], [5.366, 3.873, 5.721], [5.344, 5.76, 11.676], [0.922, 7.451, 7.49], [6.746, 3.301, 12.557], [5.617, 4.433, 12.569], [9.201, 5.213, 8.138], [2.541, 5.31, 12.266], [5.429, 5.283, 10.151], [3.167, 1.871, 7.589], [7.318, 8.254, 6.256], [9.701, 2.392, 24.15], [8.346, 9.396, 25.611], [3.095, 5.892, 25.621], [8.346, 5.892, 25.612], [9.714, 5.891, 24.144], [7.044, 4.14, 25.25], [9.714, 9.394, 24.142], [5.41, 8.962, 19.476], [2.491, 9.689, 16.864], [9.658, 9.507, 22.124], [1.799, 7.642, 25.25], [7.051, 7.643, 25.242], [8.746, 8.951, 19.867], [8.287, 0.656, 23.66], [5.896, 2.394, 25.678], [2.81, 5.296, 18.047], [5.592, 7.938, 21.297], [3.038, 4.135, 23.669], [7.293, 6.506, 15.145], [1.791, 0.644, 25.258], [2.509, 7.203, 17.006], [4.29, 9.516, 21.988], [1.46, 4.592, 16.402], [9.112, 4.442, 16.204], [2.826, 1.061, 17.789], [0.643, 2.392, 25.68], [5.566, 4.14, 23.866], [2.931, 3.408, 15.248], [4.939, 4.197, 21.075], [4.461, 5.893, 24.148], [0.318, 4.14, 23.867], [5.906, 5.898, 25.67], [9.58, 1.621, 17.279], [9.174, 2.24, 22.064], [3.05, 7.645, 23.666], [5.565, 0.646, 23.866], [4.449, 2.394, 24.157], [2.557, 9.067, 19.571], [9.425, 9.838, 18.315], [4.317, 2.442, 21.948], [5.907, 9.391, 25.672], [6.812, 3.879, 20.882], [5.576, 7.644, 23.854], [1.796, 2.822, 18.672], [7.044, 0.645, 25.249], [4.342, 4.281, 19.102], [4.461, 9.394, 24.15], [8.722, 7.725, 21.486], [3.087, 2.395, 25.638], [5.503, 3.714, 17.398], [8.288, 4.134, 23.662], [8.655, 4.064, 21.483], [0.654, 5.896, 25.674], [8.3, 8.031, 17.3], [3.095, 9.396, 25.622], [4.71, 5.978, 21.892], [0.317, 0.647, 23.867], [3.036, 0.656, 23.671], [3.385, 0.718, 21.494], [7.078, 9.102, 21.92], [1.793, 4.14, 25.257], [8.338, 2.394, 25.629], [9.427, 5.821, 21.999], [0.328, 7.643, 23.857], [9.307, 1.922, 14.746], [8.301, 7.645, 23.656], [8.304, 0.322, 21.554], [3.932, 8.525, 18.015], [5.4, 7.723, 16.864], [0.653, 9.39, 25.673], [7.109, 6.794, 20.761], [0.503, 7.637, 20.946], [10.396, 1.142, 15.958], [8.303, 3.325, 15.1], [10.4, 9.909, 16.154], [0.908, 0.505, 18.562], [7.431, 10.412, 17.99], [6.497, 0.718, 20.583], [0.355, 8.299, 18.219], [6.883, 3.041, 15.885], [6.108, 2.143, 18.433], [0.052, 6.892, 15.873], [4.056, 4.801, 16.408], [1.458, 1.542, 21.144], [9.394, 0.914, 19.818], [1.408, 8.438, 16.161], [7.019, 6.919, 16.785], [9.991, 3.535, 19.955], [1.43, 7.578, 19.494], [3.845, 1.039, 19.584], [0.484, 2.019, 19.719], [6.768, 5.319, 17.665], [9.053, 6.424, 12.799], [1.955, 0.474, 13.188], [0.078, 5.273, 15.65], [0.023, 4.718, 14.005], [3.424, 6.821, 19.264], [4.664, 10.433, 17.559], [5.982, 0.38, 18.881], [1.202, 6.258, 12.29], [1.144, 5.773, 19.026], [1.777, 8.427, 14.644]]}, "structure_after_r2SCAN": {"cell_angstrom": [10.5, 10.5, 31.0], "elements": "O Si O O O O Si O O O Si O O O Si O O Si O Si O Si O O O Si O Si Si O Si Si O O O O Si O O O O O Si O O O O O Si Si Si Si O O O O O O O O Si O O Si Si Si O O Si O Si O Hf O O O Hf Hf Hf O O O Hf Hf O O O Hf Hf O O Hf O O O O Hf O O Hf Hf Hf O O O O O O Hf O Hf O O O O O Hf O Hf Hf O Hf O Hf O O O O O O Hf O Hf O O O O O Hf Hf O O O O V V O O O O O O O O O O O V W O W O W O O O V O O O W O O O", "tags": "101011110110010110111010100010111101110000100001001010100100000101101100222222211122122112121111122112221122211121212121212121212211221212111211111111111111111111111111111111", "positions_angstrom": [[3.739, 2.133, 13.872], [9.276, 6.598, 9.037], [1.498, 10.184, 10.673], [2.996, 5.014, 5.32], [7.279, 2.832, 11.08], [8.521, 8.505, 11.481], [10.34, 5.387, 12.56], [10.192, 10.221, 12.706], [1.563, 6.036, 7.051], [8.474, 6.196, 10.358], [0.896, 0.503, 11.948], [9.256, 2.443, 7.605], [2.486, 1.594, 9.045], [7.521, 10.071, 13.239], [8.118, 1.306, 7.494], [8.691, 0.581, 10.977], [3.86, 6.159, 11.992], [5.619, 5.34, 8.591], [3.616, 1.054, 11.317], [2.844, 0.374, 10.06], [6.336, 1.868, 13.318], [3.418, 9.474, 7.574], [2.748, 4.566, 13.766], [8.483, 7.932, 8.519], [1.586, 1.752, 15.927], [4.455, 5.193, 6.023], [5.246, 6.572, 5.661], [1.819, 4.564, 6.388], [6.158, 0.335, 12.8], [4.248, 5.209, 7.681], [3.511, 0.864, 12.948], [0.856, 3.463, 10.566], [4.095, 2.21, 16.724], [10.185, 4.342, 11.329], [0.328, 7.123, 8.984], [6.507, 6.804, 12.01], [8.722, 9.944, 12.136], [2.263, 4.144, 11.087], [0.644, 3.569, 8.892], [4.739, 2.2, 7.737], [10.146, 8.079, 6.61], [4.772, 8.794, 6.998], [8.084, 6.985, 11.706], [6.522, 4.073, 8.072], [7.016, 1.912, 6.46], [3.622, 9.763, 9.177], [6.17, 6.789, 8.119], [6.178, 0.417, 11.163], [5.922, 2.996, 6.981], [5.887, 7.631, 6.746], [7.346, 1.315, 10.482], [8.675, 8.676, 7.093], [4.724, 10.294, 13.292], [8.685, 10.321, 7.142], [0.687, 2.008, 11.318], [0.257, 4.085, 6.284], [2.465, 3.141, 6.909], [7.995, 3.802, 13.522], [2.119, 8.528, 7.427], [7.323, 1.287, 8.908], [10.026, 3.853, 7.738], [3.101, 0.407, 6.841], [5.366, 3.873, 5.721], [5.365, 5.696, 11.695], [0.922, 7.451, 7.49], [6.784, 3.219, 12.575], [5.658, 4.352, 12.552], [9.201, 5.213, 8.138], [2.569, 5.228, 12.318], [5.421, 5.273, 10.149], [3.167, 1.871, 7.589], [7.318, 8.254, 6.256], [9.933, 2.251, 24.162], [8.578, 9.255, 25.623], [3.327, 5.751, 25.633], [8.578, 5.75, 25.624], [9.946, 5.75, 24.156], [7.276, 3.998, 25.262], [9.946, 9.252, 24.154], [5.529, 8.747, 19.476], [2.611, 9.576, 16.808], [9.888, 9.384, 22.126], [2.031, 7.501, 25.263], [7.283, 7.502, 25.254], [8.917, 8.909, 19.898], [8.519, 0.515, 23.673], [6.128, 2.253, 25.691], [2.81, 4.877, 18.192], [5.813, 7.798, 21.342], [3.27, 3.993, 23.682], [7.454, 6.356, 15.154], [2.023, 0.503, 25.27], [2.531, 7.091, 17.025], [4.498, 9.38, 21.986], [1.511, 4.442, 16.395], [9.169, 4.299, 16.238], [3.027, 0.889, 17.792], [0.875, 2.251, 25.692], [5.798, 3.999, 23.878], [3.002, 3.278, 15.28], [5.155, 4.045, 21.163], [4.693, 5.751, 24.16], [0.55, 3.999, 23.88], [6.138, 5.756, 25.682], [9.657, 1.496, 17.293], [9.403, 2.106, 22.061], [3.282, 7.503, 23.678], [5.797, 0.505, 23.878], [4.681, 2.252, 24.169], [2.678, 8.855, 19.467], [9.524, 9.762, 18.318], [4.558, 2.259, 21.967], [6.139, 9.25, 25.684], [7.018, 3.746, 20.908], [5.808, 7.503, 23.866], [2.029, 2.819, 18.705], [7.276, 0.504, 25.261], [4.512, 4.074, 19.204], [4.693, 9.253, 24.162], [8.932, 7.59, 21.5], [3.319, 2.254, 25.651], [5.603, 3.557, 17.475], [8.52, 3.992, 23.674], [8.858, 3.937, 21.522], [0.886, 5.755, 25.687], [8.378, 7.843, 17.374], [3.327, 9.254, 25.634], [4.949, 5.852, 21.911], [0.549, 0.505, 23.879], [3.268, 0.515, 23.683], [3.576, 0.575, 21.544], [7.297, 8.962, 21.964], [2.025, 3.998, 25.269], [8.57, 2.253, 25.642], [9.641, 5.687, 22.013], [0.56, 7.502, 23.87], [9.377, 1.804, 14.747], [8.533, 7.503, 23.669], [8.526, 0.18, 21.574], [4.054, 8.31, 17.991], [5.501, 7.528, 16.811], [0.885, 9.248, 25.685], [7.334, 6.684, 20.741], [0.636, 7.49, 20.856], [10.482, 1.04, 15.965], [8.375, 3.2, 15.114], [10.469, 9.825, 16.139], [1.101, 0.493, 18.526], [7.53, 10.242, 17.963], [6.698, 0.52, 20.57], [0.436, 8.227, 18.143], [6.964, 2.885, 15.892], [6.195, 1.943, 18.433], [0.099, 6.749, 15.861], [4.084, 4.627, 16.552], [1.658, 1.445, 21.148], [9.598, 0.832, 19.814], [1.519, 8.316, 16.184], [7.128, 6.74, 16.795], [10.205, 3.444, 19.966], [1.511, 7.392, 19.373], [4.019, 0.828, 19.6], [0.673, 1.931, 19.74], [6.875, 5.138, 17.676], [9.074, 6.338, 12.802], [1.971, 0.436, 13.169], [0.132, 5.14, 15.663], [0.031, 4.597, 14.01], [3.415, 6.539, 19.234], [4.78, 10.211, 17.561], [6.1, 0.18, 18.909], [1.232, 6.177, 12.349], [1.1, 5.63, 18.904], [1.841, 8.263, 14.649]]}, "notes_on_the_results": {"note": "This is one small cell. Its step scatters from cell to cell by 0.6 to 1.2 V, depending on the layer, so only the mean of many is a prediction. A state's shares are as the DFT code divides it among the atoms, and another division would give other shares. In 26 of the 107 cells in the mean, cutting 3 bonds or fewer would part the two films. The other 81 have a mean shift of −0.27 ± 0.08 V."}, "run_times": ["melt and quench of 2 cells with the learned potential PET-MAD, 64 runs (174 atoms): 2,150 to 5,982 s each on 4 vCPUs (AMD EPYC, Intel Xeon).", "r²SCAN relaxation, 128 runs (174 atoms): 134 to 1,128 s each on 16 vCPUs (AMD EPYC, Intel Xeon).", "HSE06 single point (174 atoms): 727 s on 16 vCPUs (AMD EPYC)."]}